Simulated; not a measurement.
{"material": "amorphous SiO₂/largely crystalline HfO₂ with an oxide layer of 75% Zr and 25% B", "family": "dipole layers between amorphous silica and largely crystalline hafnia", "design": {"dopant": "B", "codopant": "Zr", "share": 75}, "added_cations_1e14_per_cm2": {"B": 1.81, "Zr": 5.44}, "method": "Learned potentials made this structure. NEP89 quenched the two films, and PET-MAD relaxed them, and then, with every mass set to 25 u, melted the middle of the stack at 5000 K, held it at 3200 K for 4.5 ps, cooled it to 1400 K in 9 ps and then to 100 K, and relaxed it. r²SCAN at 500 eV (PAW, Γ point, dipole correction) then relaxed it for up to 12 steps, towards 0.12 eV/Å. Atoms tagged 0 stayed where the potentials put them, and those tagged 2 moved as one body. The undoped stacks' and crystalline oxides' values were calculated beforehand in the DFT code, with the same PAW files. A threshold shift is the vacuum step of a blank, which is the same stack with a layer of HfO₂, less this stack's.", "check_against_measurements": "This method missed its check: for six elements, differences between mean shifts were 0.32 V off, where 0.25 was allowed and predicting no change gives 0.44. That supports a large change's direction, and not its size. The other quantities are unchecked. No measured shift was compared for B. No measured shift was compared for Zr.", "limits": "There is no silicon channel, gate metal or fixed charge, and the layer was put at the interface by hand. The potentials have no explicit long-range electrostatics. PET-MAD's energies favour large dipoles more than r²SCAN's do, so it probably exaggerates differences between layers. The slab's free faces can set its gap. The melt's height is fixed by an assumed volume for each oxide, which the added thickness mostly repeats.", "note": "This is one small glass. Its step scatters from glass to glass by 0.6 to 1.2 V, depending on the layer, so only the mean of many is a prediction. A state's shares are as the DFT code divides it among the atoms, and another division would give other shares.", "zero_of_the_shifts": "The blank only adds HfO₂ to HfO₂, which should shift nothing, yet its vacuum step lies 0.26 ± 0.05 V from that of the stack with no layer, for an unknown cause. So the zero of these shifts is unsure by about that much, and those from the blank were mostly more negative than the measured ones. This layer's mean shift is negative from the blank and positive from the stack with no layer, so the calculation doesn't show which way it moves a threshold.", "threshold_shift_of_all_cells_V": {"mean": -0.106, "standard_error": 0.074, "cells": 128, "mean_from_the_stack_with_no_layer": 0.158}, "r2SCAN": {"vacuum_step_hafnia_less_silica_eV": -1.849, "slab_gap_eV": 4.354, "highest_filled_state_shares": {"O": 0.95, "Si": 0.0, "Hf": 0.02, "Zr": 0.02, "B": 0.01}, "lowest_empty_state_shares": {"O": 0.39, "Si": 0.0, "Hf": 0.61, "Zr": 0.0, "B": 0.0}, "threshold_shift_V": 0.421, "largest_force_left_eV_per_angstrom": 0.849, "dopants": {"B": {"effective_coordination_number": 2.92, "oxygen_bond_angstrom": 1.369, "share_of_its_oxygens_on_Si": 0.17, "share_of_its_oxygens_on_Hf": 0.33}, "Zr": {"effective_coordination_number": 5.36, "oxygen_bond_angstrom": 2.089, "share_of_its_oxygens_on_Si": 0.31, "share_of_its_oxygens_on_Hf": 0.54}}, "Si_O_Si_bridges": 44, "oxygens_on_one_Si": 8, "O_O_bonds": 0}, "structure_from_the_learned_potentials": {"cell_angstrom": [10.5, 10.5, 29.0], "elements": "O Si Si Si O O O Si O O O Si Si O Si O Si Si Si O Si O O Si O O O Si Si O O O O O Si O O Si O O Si O O O O Si O O Si O O O O Si O Si O O O Si Si O O Si O O O O O O O O O O O O O O O Hf O O O Hf O O O Hf O O Hf O Hf O O O O Hf O O O Hf O O Hf O O Hf Hf Hf O O O Hf O Hf O O O O O Hf Hf Hf Hf O O O Hf Hf O O Hf O O O Hf Hf Hf O Hf O O O Zr Zr O O Zr O B O O Zr O O O O Zr O B O O Zr O O O", "tags": "00111100000110111001000110100110001110100111110011010100111110001101111012212111111212121221211121122221122121122121221212122111122212221121222111111111111111111111111", "positions_angstrom": [[3.377, 3.662, 5.877], [4.443, 4.417, 6.861], [7.176, 6.592, 9.032], [3.787, 7.885, 14.227], [0.428, 8.902, 17.817], [1.642, 6.48, 11.784], [4.053, 10.207, 8.326], [3.452, 9.07, 7.323], [10.32, 10.194, 5.69], [0.429, 7.787, 6.974], [9.6, 4.135, 7.188], [3.691, 9.423, 11.676], [4.91, 9.932, 9.716], [0.727, 4.237, 5.233], [6.555, 4.239, 11.122], [4.215, 0.324, 10.952], [1.073, 7.893, 11.233], [1.226, 7.245, 8.322], [0.24, 4.218, 8.307], [7.688, 5.769, 14.444], [5.361, 7.169, 6.805], [0.87, 9.965, 8.145], [9.397, 2.346, 5.2], [9.046, 9.158, 12.674], [0.633, 1.382, 9.978], [4.699, 8.564, 6.419], [7.996, 3.464, 11.242], [9.644, 3.925, 5.601], [10.428, 0.563, 8.82], [2.154, 9.067, 11.384], [9.094, 10.313, 9.346], [4.219, 6.012, 6.738], [7.773, 5.666, 7.833], [6.551, 6.678, 5.813], [1.337, 2.143, 11.231], [5.398, 3.296, 10.466], [9.973, 4.16, 9.724], [0.819, 9.331, 6.645], [5.144, 7.841, 15.106], [2.749, 7.837, 8.16], [1.814, 3.294, 6.08], [8.089, 7.843, 9.516], [1.563, 1.092, 12.432], [3.921, 9.235, 13.27], [9.276, 5.464, 12.218], [2.996, 5.682, 12.163], [6.019, 4.172, 6.468], [0.948, 5.666, 8.418], [7.901, 9.416, 9.937], [6.49, 10.058, 9.423], [9.992, 1.498, 7.567], [10.292, 8.319, 12.074], [1.41, 1.772, 5.669], [3.909, 3.8, 10.005], [2.364, 9.515, 6.194], [7.235, 5.285, 6.323], [3.858, 6.617, 13.172], [2.651, 2.875, 10.52], [0.614, 7.784, 9.707], [9.504, 4.098, 11.291], [8.981, 6.342, 13.583], [4.112, 3.984, 8.385], [5.928, 7.349, 8.333], [10.37, 1.303, 5.986], [6.807, 5.604, 10.252], [0.214, 3.187, 11.868], [1.483, 3.366, 7.678], [8.774, 1.388, 16.312], [4.596, 8.542, 10.588], [6.01, 4.61, 12.596], [3.686, 5.246, 10.758], [8.346, 4.826, 5.207], [4.81, 0.822, 16.324], [3.483, 5.277, 21.983], [10.482, 0.026, 21.98], [8.685, 1.837, 20.153], [6.982, 7.804, 21.792], [5.282, 3.929, 19.945], [3.849, 3.916, 17.924], [3.526, 7.929, 19.614], [5.268, 6.629, 20.127], [1.731, 1.267, 20.147], [8.832, 7.013, 16.636], [10.483, 3.803, 23.368], [1.721, 9.05, 19.922], [8.731, 2.509, 23.74], [1.576, 3.746, 16.848], [1.733, 1.139, 22.262], [6.517, 7.154, 17.951], [5.232, 7.761, 23.748], [3.483, 3.801, 23.365], [4.08, 3.832, 14.871], [5.234, 1.138, 22.262], [10.282, 9.451, 15.538], [1.691, 6.539, 20.092], [10.399, 0.939, 18.333], [3.481, 2.55, 21.779], [9.257, 10.042, 17.241], [5.205, 1.359, 20.092], [1.736, 4.949, 23.799], [3.483, 0.023, 21.977], [8.733, 6.395, 22.28], [1.732, 2.509, 23.733], [6.695, 1.372, 18.002], [1.886, 5.054, 18.312], [8.733, 10.206, 23.796], [10.484, 5.279, 21.987], [7.105, 7.985, 19.669], [10.482, 9.058, 23.375], [1.732, 10.479, 18.412], [3.494, 6.434, 18.222], [5.233, 2.508, 23.734], [10.475, 2.554, 21.781], [8.944, 5.188, 17.643], [5.233, 4.948, 23.798], [0.114, 7.75, 19.546], [10.474, 7.805, 21.794], [8.73, 7.762, 23.755], [0.449, 6.411, 17.746], [6.981, 2.552, 21.78], [6.003, 5.39, 16.339], [8.732, 1.142, 22.265], [6.911, 2.655, 19.621], [5.235, 6.39, 22.276], [6.984, 3.801, 23.368], [8.607, 9.144, 19.006], [5.431, 9.173, 19.617], [10.342, 6.427, 14.452], [4.967, 0.19, 18.346], [3.483, 9.057, 23.372], [6.985, 5.277, 21.985], [1.734, 10.204, 23.793], [0.067, 2.469, 19.69], [5.232, 10.204, 23.794], [1.73, 7.762, 23.747], [8.735, 4.95, 23.8], [5.335, 5.374, 18.372], [3.603, 2.812, 19.751], [6.983, 9.056, 23.374], [1.881, 3.791, 19.86], [1.733, 6.391, 22.276], [6.984, 0.024, 21.98], [3.48, 7.802, 21.791], [8.806, 6.704, 20.018], [0.712, 0.845, 14.271], [6.725, 0.969, 15.915], [9.555, 0.005, 13.358], [2.382, 2.406, 14.393], [6.924, 7.315, 15.9], [10.173, 4.197, 18.823], [3.029, 3.54, 14.0], [10.192, 2.437, 14.767], [8.973, 3.795, 16.29], [6.103, 4.34, 14.53], [7.318, 4.386, 18.591], [3.447, 9.324, 18.078], [1.743, 0.764, 16.284], [6.735, 2.508, 14.7], [2.965, 2.431, 16.367], [7.385, 9.536, 16.317], [9.337, 2.578, 15.791], [2.39, 7.845, 15.09], [8.374, 7.921, 13.574], [0.512, 7.629, 15.884], [7.935, 9.499, 11.548], [3.318, 1.417, 18.287], [2.642, 4.31, 12.969]]}, "structure_after_r2SCAN": {"cell_angstrom": [10.5, 10.5, 29.0], "elements": "O Si Si Si O O O Si O O O Si Si O Si O Si Si Si O Si O O Si O O O Si Si O O O O O Si O O Si O O Si O O O O Si O O Si O O O O Si O Si O O O Si Si O O Si O O O O O O O O O O O O O O O Hf O O O Hf O O O Hf O O Hf O Hf O O O O Hf O O O Hf O O Hf O O Hf Hf Hf O O O Hf O Hf O O O O O Hf Hf Hf Hf O O O Hf Hf O O Hf O O O Hf Hf Hf O Hf O O O Zr Zr O O Zr O B O O Zr O O O O Zr O B O O Zr O O O", "tags": "00111100000110111001000110100110001110100111110011010100111110001101111012212111111212121221211121122221122121122121221212122111122212221121222111111111111111111111111", "positions_angstrom": [[3.377, 3.662, 5.877], [4.443, 4.417, 6.861], [7.208, 6.623, 8.998], [4.385, 7.836, 14.078], [1.243, 8.73, 17.474], [1.803, 6.588, 11.825], [4.053, 10.207, 8.326], [3.452, 9.07, 7.323], [10.32, 10.194, 5.69], [0.429, 7.787, 6.974], [9.6, 4.135, 7.188], [3.922, 9.409, 11.658], [4.991, 9.944, 9.652], [0.727, 4.237, 5.233], [6.668, 4.29, 11.085], [4.384, 0.325, 10.928], [1.206, 8.0, 11.279], [1.226, 7.245, 8.322], [0.24, 4.218, 8.307], [8.32, 5.519, 14.413], [5.361, 7.169, 6.805], [0.87, 9.965, 8.145], [9.397, 2.346, 5.2], [9.023, 9.085, 12.716], [0.726, 1.386, 9.919], [4.699, 8.564, 6.419], [8.087, 3.475, 11.254], [9.644, 3.925, 5.601], [10.428, 0.563, 8.82], [2.355, 9.098, 11.484], [9.139, 10.352, 9.462], [4.219, 6.012, 6.738], [7.773, 5.666, 7.833], [6.551, 6.678, 5.813], [1.428, 2.085, 11.198], [5.49, 3.347, 10.465], [9.985, 4.068, 9.683], [0.819, 9.331, 6.645], [5.828, 7.731, 14.816], [2.749, 7.837, 8.16], [1.814, 3.294, 6.08], [8.161, 7.868, 9.408], [1.561, 0.977, 12.37], [4.355, 9.246, 13.207], [9.537, 5.476, 12.038], [3.159, 5.749, 12.138], [6.019, 4.172, 6.468], [0.948, 5.666, 8.418], [7.941, 9.396, 9.927], [6.571, 10.079, 9.366], [9.992, 1.498, 7.567], [10.446, 8.616, 12.103], [1.41, 1.772, 5.669], [3.976, 3.79, 10.002], [2.364, 9.515, 6.194], [7.235, 5.285, 6.323], [4.211, 6.68, 12.93], [2.779, 2.81, 10.567], [0.709, 7.817, 9.762], [9.62, 4.039, 11.245], [9.449, 6.219, 13.472], [4.112, 3.984, 8.385], [5.928, 7.349, 8.333], [10.37, 1.303, 5.986], [6.902, 5.653, 10.238], [0.337, 3.153, 11.815], [1.483, 3.366, 7.678], [9.702, 1.258, 16.026], [4.717, 8.536, 10.493], [6.212, 4.751, 12.551], [3.704, 5.241, 10.699], [8.346, 4.826, 5.207], [5.809, 0.635, 15.705], [4.477, 4.953, 21.562], [11.476, -0.298, 21.559], [9.675, 1.581, 19.706], [7.976, 7.48, 21.372], [6.177, 3.579, 19.613], [4.752, 3.626, 17.546], [4.532, 7.699, 19.182], [6.22, 6.367, 19.771], [2.749, 0.991, 19.684], [9.655, 6.974, 16.378], [11.477, 3.479, 22.947], [2.727, 8.776, 19.487], [9.725, 2.185, 23.319], [2.415, 3.179, 16.775], [2.726, 0.816, 21.841], [7.637, 6.683, 17.72], [6.226, 7.438, 23.327], [4.477, 3.478, 22.944], [4.599, 3.7, 14.616], [6.228, 0.815, 21.841], [10.914, 9.413, 15.253], [2.614, 6.244, 19.707], [11.384, 0.717, 17.941], [4.475, 2.226, 21.358], [10.032, 9.93, 17.119], [6.204, 0.993, 19.632], [2.73, 4.625, 23.378], [4.476, -0.3, 21.556], [9.726, 6.071, 21.859], [2.726, 2.185, 23.312], [7.604, 1.299, 17.505], [2.786, 4.76, 17.987], [9.727, 9.882, 23.375], [11.477, 4.955, 21.566], [8.066, 7.771, 19.329], [11.476, 8.735, 22.954], [2.737, 10.198, 17.975], [4.417, 6.15, 17.917], [6.227, 2.184, 23.313], [11.469, 2.23, 21.36], [9.775, 5.18, 17.558], [6.227, 4.624, 23.377], [1.113, 7.502, 19.177], [11.468, 7.482, 21.372], [9.724, 7.439, 23.334], [1.36, 6.208, 17.382], [7.975, 2.228, 21.359], [6.491, 5.347, 16.077], [9.726, 0.818, 21.844], [7.852, 2.348, 19.198], [6.229, 6.067, 21.855], [7.978, 3.477, 22.947], [9.588, 8.992, 18.896], [6.412, 8.864, 19.1], [10.892, 6.416, 14.125], [6.121, -0.139, 17.681], [4.477, 8.733, 22.95], [7.979, 4.953, 21.564], [2.728, 9.88, 23.372], [1.058, 2.274, 19.255], [6.226, 9.88, 23.373], [2.724, 7.439, 23.326], [9.728, 4.626, 23.379], [6.232, 5.055, 18.131], [4.557, 2.422, 19.303], [7.977, 8.733, 22.953], [2.879, 3.521, 19.54], [2.727, 6.068, 21.855], [7.978, -0.3, 21.559], [4.474, 7.478, 21.37], [9.794, 6.397, 19.55], [1.293, 0.77, 14.328], [7.749, 0.771, 15.177], [8.978, -0.15, 13.696], [2.987, 2.227, 14.085], [7.589, 7.162, 15.694], [11.11, 4.08, 18.584], [3.459, 3.484, 13.824], [10.88, 2.49, 14.484], [9.828, 3.734, 16.206], [6.616, 4.256, 14.384], [8.19, 4.153, 18.313], [4.433, 9.043, 17.614], [2.627, 0.481, 15.873], [7.577, 2.579, 14.494], [3.919, 2.135, 15.985], [7.898, 9.383, 16.494], [10.135, 2.579, 15.611], [3.057, 7.729, 15.013], [8.644, 7.72, 13.578], [1.146, 7.512, 15.62], [7.927, 9.326, 11.552], [4.373, 1.058, 17.778], [2.88, 4.411, 13.045]]}, "run_times": ["melt and quench of 2 cells with the learned potential PET-MAD, 64 runs (167 atoms): 2,121 to 6,222 s each on 4 vCPUs (AMD EPYC, Intel Xeon).", "r²SCAN relaxation, 128 runs (167 atoms): 126 to 1,137 s each on 16 vCPUs (AMD EPYC, Intel Xeon).", "HSE06 single point, 4 runs (167 atoms): 639 to 1,405 s each on 16 vCPUs (AMD EPYC, Intel Xeon)."]}